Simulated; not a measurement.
{"formula": "YMnAl", "space_group": "Imma", "property": "magnetic moments under pressure", "method": {"name": "r²SCAN, from cells of slightly less and more volume with the shape and atoms relaxed, at 0 K", "program": "dft", "known_error": "In our tests of r²SCAN on three strongly magnetic metals, the net moment's fall with pressure was within 12% of the measured one in two of them, but three times too small in YFe₂, and in 29 crystals whose d ln m/d ln V was 1 or more, another meta-GGA found no magnetic order in half, and typically differed by a factor of two in the rest."}, "notes": ["r²SCAN can give V, Cr or Mn moments that are too large, or that the real metal lacks, and may then make it far too soft. In one test, on ten metals in which a third or more of the atoms were of those elements and had at least 1 μB, three bulk moduli were 24 to 43% below the measured ones, and the rest within 18%.", "The remaining notes are on the crystal's structure and ground state.", "r²SCAN can give a metal moments that are too large, or that the real one lacks, and can choose the wrong order.", "r²SCAN's large moments on Mn made several metals' volumes over 5% too large in our tests."], "values": {"log_moment_slope_with_log_volume": 0.62, "hydrostatic_bulk_modulus_GPa": 69.8}, "structure": {"cell": {"a": 5.469, "b": 5.651, "c": 7.823}, "sites": [["Y", "4e", 0, 0.25, 0.6238], ["Mn", "4c", 0.25, 0.25, 0.25], ["Al", "4a", 0, 0, 0]], "relaxed_in": "r²SCAN", "starting_structure": "a calculated one from the Materials Project"}, "ground_state": {"method": "r²SCAN", "program": "dft", "energy_above_hull_meV_per_atom": 0, "magnetic_order": "antiferromagnetic"}, "notes_on_the_results": {"notes": ["With 2% less and more volume (steps of 0.02 in ln V), and the shape and atoms relaxed, in the same magnetic order, the pressure changes by +1.45 and −1.35 GPa, which is a bulk modulus of 69.8 GPa. Each 1% of volume changes a by 0.34%, b by 0.31% and c by 0.34%.", "The integral of the spin density's size, which is 1.51 μB per atom, changes by −1.28% when squeezed and by +1.22% when stretched, so d ln m/d ln V is 0.62."]}, "run_times": {"this_property": ["r²SCAN relaxation in a fixed cell, 6 runs (6 atoms, 9×9×9 k-mesh, spin-polarised): from 13 s (1 step) to 24 s (3 steps) on 16 vCPUs (AMD EPYC), summing to 2.0 min."]}}